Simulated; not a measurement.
{"formula": "Co23B6", "space_group": "Fm-3m", "property": "dilute substitutional solute", "of": {"solute": "Ta", "on_the_site_of": "Co"}, "method": {"name": "r²SCAN supercell, relaxed in a fixed cell and corrected for its strain", "program": "dft", "known_error": "In pure non-magnetic metals, plain r²SCAN missed 22 measured heats of solution by 0.13 eV on average and up to 0.5, 32 changes of volume by 0.6 Å³ and up to 3.8, with transition metals' the worst, and 18 bindings with a vacancy by 0.07 eV and up to 0.2, and all three heats at saturation were 0.3 to 0.7 eV too high; no compound was checked; no magnet was checked in this functional."}, "notes": ["An element's sites are numbered in the order in which the structure lists them.", "The remaining notes are on the crystal's structure and ground state.", "r²SCAN puts the magnetic metals Cr, Fe and Co too low in energy beside many of their compounds, so one that has been made can seem unstable, most of all where that element is among its competing phases.", "r²SCAN can give a metal moments that are too large, or that the real one lacks, and can choose the wrong order."], "values": {"replaces": "Co", "site": ["Co", "8c", 0.25, 0.25, 0.25], "heat_of_solution_from_its_element_eV": -1.8, "chemical_potential_of_the_replaced_atom_for_that_heat_from_its_element_eV": 0.0, "heat_of_solution_at_saturation_eV": -0.43, "change_of_volume_Å3_per_solute_atom": 3.6, "solute_moment_μB": -0.2}, "structure": {"cell": {"a": 10.373}, "sites": [["Co", "4a", 0, 0, 0], ["Co", "8c", 0.25, 0.25, 0.25], ["Co", "32f", 0.3798, 0.3798, 0.3798], ["Co", "48h", 0, 0.1706, 0.1706], ["B", "24e", 0.2759, 0, 0]], "relaxed_in": "r²SCAN", "starting_structure": "a measured one from the Crystallography Open Database"}, "ground_state": {"method": "r²SCAN", "program": "dft", "energy_above_hull_meV_per_atom": 34, "magnetic_order": "ferromagnetic"}, "notes_on_the_results": {"notes": ["One atom of Ta took the place of one of Co in a ferromagnetic supercell of 116 atoms that repeats every 10.4 Å, and the atoms were relaxed in the fixed cell. Each of four unlike sites was calculated.", "Its heat of solution on Co2 is −1.80 eV, counted from bcc Ta (space group Im-3m), so dissolving it gives off heat. By these energies the host lies above a mixture of other phases, and so can't grow in equilibrium. The conditions that those would set stand in for its growth, with a chemical potential, counted from the element at 0 K, of 0.00 eV for Co. The heat would be −0.51 eV on Co1, 0.01 eV on Co4 and 0.63 eV on Co3. At saturation the heat on Co2 is −0.43 eV, with chemical potentials, counted from the elements at 0 K, of −1.37 eV for Ta and 0.00 eV for Co, in equilibrium with solid CoB from the Materials Project and solid TaCoB₂ from our own calculations. That heat depends on how stable solid TaCoB₂ really is, for which only a predicted structure was used. With little or no cost even then, it may dissolve far beyond the dilute limit, or form a compound that isn't listed. The other elements' sites weren't calculated, and may be cheaper. The host lies 34 meV per atom above its competing phases of other formulas, and is taken as level with them for the chemical potentials, which is a convention: setting them by the host and some of those phases could move a heat by many times that much.", "With the Ta on Co2, relaxing moves the nearest atoms: 4 Co by 0.10 Å outwards. The Ta stays on the site, and as nearest neighbours has 16 Co at 2.44 to 2.85 Å. By the cell's stress and the host's bulk modulus, each atom of Ta would swell the crystal by 3.6 Å³, or 37% of a mean atom's volume. The Ta has a moment of 0.17 μB, against the host's. It changes the crystal's net moment by −5.38 μB.", "On Co1 the Ta would change the volume by +4.6 Å³, has a moment of 0.20 μB against the host's, and has 12 Co at 2.56 Å and 6 B at 2.81 Å. On Co4 it would change the volume by +7.7 Å³, has a moment of 0.13 μB against the host's, and has 2 B at 2.27 Å and 10 Co at 2.43 to 2.63 Å. On Co3 it would change the volume by +8.6 Å³, has next to no moment, and has 3 B at 2.27 Å and 10 Co at 2.45 to 2.60 Å.", "No site between the atoms was calculated. Each cell was relaxed again after the Ta had been pushed 0.3 Å off its place, so that no symmetry could hold it. That gained no more than 0.02 eV. A lower form may still have been missed. Zero-point motion and the entropy of vibrations are left out."]}, "run_times": {"this_property": ["Choice of a supercell, 2 runs: 2 s each on 16 vCPUs (AMD EPYC).", "r²SCAN single point (29 atoms, 8×8×8 k-mesh, spin-polarised): 36 s on 16 vCPUs (AMD EPYC).", "r²SCAN single point, 14 runs (spin-polarised): from 35 s (29 atoms, 8×8×8 k-mesh) to 15 min (116 atoms, 128 k-points) on 16 vCPUs (AMD EPYC), summing to 62 min.", "r²SCAN relaxation in a fixed cell, 12 runs (116 atoms, 3×3×3 k-mesh, spin-polarised): from 94 s (4 steps) to 26 min (6 steps) on 16 vCPUs (AMD EPYC), summing to 1.8 h.", "Together these used 46 vCPU-hours.", "Its runs, timed or not, include those on the perfect crystal, but not any shared ones behind its elements' energies and its competing phases."]}}